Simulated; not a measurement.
{"formula": "FeSb2S4", "space_group": "Pnma", "property": "relaxed structure and ground state", "method": {"name": "PBEsol", "program": "dft", "in_general": "The crystal is relaxed with density functional theory in a plane-wave PAW code, using PBEsol, a GGA functional, with spin. DFT starts from a learned potential's guess (PET-MAD or PET-OMat) where that lies near the starting structure, and from the starting structure too where the guess goes far. A few collinear magnetic orders are tried wherever a moment survives, and the relaxation keeps the starting symmetry unless such an order lowers it. All this is at 0 K, for perfectly ordered crystals, without zero-point energy, spin–orbit coupling, a Hubbard U or long-range dispersion forces."}, "structure": {"cell": {"a": 11.008, "b": 3.59, "c": 13.402}, "sites": [["Fe", "4c", 0.1666, 0.25, 0.1588], ["Sb", "4c", 0.0328, 0.25, 0.6065], ["Sb", "4c", 0.3503, 0.25, 0.4153], ["S", "4c", 0.0964, 0.25, 0.3106], ["S", "4c", 0.2184, 0.25, 0.7156], ["S", "4c", 0.2676, 0.25, 0.0146], ["S", "4c", 0.4399, 0.25, 0.5972]], "relaxed_in": "PBEsol", "starting_structure": "a measured one from the Crystallography Open Database", "before_relaxation": {"space_group": "Pnma", "cell": {"a": 11.401, "b": 3.758, "c": 14.148}, "sites": [["Fe", "4c", 0.1834, 0.25, 0.1652], ["Sb", "4c", 0.0388, 0.25, 0.6145], ["Sb", "4c", 0.3554, 0.25, 0.4371], ["S", "4c", 0.078, 0.25, 0.3158], ["S", "4c", 0.1955, 0.25, 0.7298], ["S", "4c", 0.2764, 0.25, 0.0055], ["S", "4c", 0.4506, 0.25, 0.5954]]}}, "values": {"volume_Å3_per_atom": 18.91, "density_g_per_cm3": 5.36, "formation_energy_eV_per_atom": -0.306, "band_gap_eV": 0.09, "least_direct_gap_eV": 0.44, "magnetic_order": "none"}, "measured": ["Measured at an unlisted temperature: a = 11.401 Å, b = 3.758 Å and c = 14.148 Å (Lemoine et al., Acta Crystallographica C, 1991; COD 9011372). The relaxed volume is 12.6% smaller. In the measured cell, the relaxed fractional coordinates put the farthest atom 0.33 Å from its measured place. One Fe atom's 6 nearest S in the measured crystal lie at a mean of 2.53 Å, and in the relaxed one the same atoms lie at a mean of 2.27 Å. One Sb atom's 3 nearest S in the measured crystal lie at a mean of 2.48 Å, and in the relaxed one the same atoms lie at a mean of 2.53 Å. Either the calculation or the measurement may be at fault, since published coordinates are often much less sure than the cell."], "notes_on_the_results": {"notes": ["Relaxed FeSb₂S₄: space group Pnma, 28 atoms in the primitive cell, 18.91 Å³ per atom, 5.36 g/cm³", "Neighbours: Fe has 6 S at 2.18 to 2.32 Å [FeS₆ octahedron, angles 78 to 103°]. Sb1 has 6 S (3 at 2.51 to 2.55 and 3 at 3.09 to 3.34 Å) [SbS₃ trigonal pyramid]. Sb2 has 8 S at 2.58 to 3.31 Å. S1 has 1 Fe at 2.18 Å and 3 Sb (2 at 2.55 and 1 at 3.13 Å). S2 has 2 Fe at 2.32 Å and 3 Sb (1 at 2.51 and 2 at 3.31 Å). S3 has 1 Fe at 2.23 Å and 5 Sb (2 at 2.58, 2 at 3.09 and 1 at 3.34 Å). S4 has 2 Fe at 2.30 Å (103° apart) and 3 Sb (1 at 2.63 and 2 at 2.93 Å). The shortest Sb–Sb distance is 3.45 Å, Fe–Fe 3.59 Å and Fe–Sb 3.62 Å.", "Formation energy: −0.306 eV per atom, from hcp Fe (space group P6_3/mmc, antiferromagnetic in PBEsol, unlike the real metal; PBEsol puts this form 37 meV per atom lower than bcc Fe), rhombohedral Sb (space group R-3m) and orthorhombic S₈ (space group Fddd).", "Magnetism: no moments. No lower state came from starting with parallel or opposed spins.", "Band gap (PBEsol): 0.09 eV, indirect, from Γ to a point near k = (0.36, 0.46, 0). The least direct gap is 0.44 eV, at a point near k = (0, 0.06, 0). Here k is in the reciprocal axes of the conventional cell."]}, "run_times": {"this_calculation": ["The learned potential PET-OMat, first guess at the structure, which DFT may not use (28 atoms): 8 s on 4 vCPUs (Intel Xeon).", "PBEsol single point, 8 runs (28 atoms): from 14 s (24 k-points, light settings) to 42 s (24 k-points, spin-polarised, light settings) on 4 vCPUs (AMD EPYC), summing to 3.8 min.", "PBEsol single point, 8 runs (spin-polarised, light settings): from 14 s (56 atoms, 12 k-points) to 34 s (28 atoms, 56 k-points) on 16 vCPUs, summing to 2.8 min.", "PBEsol relaxation, 4 runs (28 atoms): from 11 s (40 k-points, 4 steps) to 2.5 min (72 k-points, spin-polarised, 13 steps) on 16 vCPUs, summing to 3.9 min.", "PBEsol single point with band energies, 2 runs (28 atoms, 60 k-points): 13 s (bands at 23 k-points) and 19 s (bands at 83 k-points) on 16 vCPUs (AMD EPYC).", "PBEsol single point with band energies (28 atoms, 60 k-points, bands at 10 k-points): 21 s on 4 vCPUs (AMD EPYC).", "Together these used 2.2 vCPU-hours."]}}